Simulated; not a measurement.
{"formula": "Mn2RuN", "space_group": "R3m", "property": "plasma frequency and Fermi velocity", "method": {"name": "r²SCAN", "program": "The DFT code and BoltzTraP2 26.3.1", "known_error": "In our tests on 28 metals, its plasma frequencies missed the measured ones by 13% in the median and were mostly too high, most of all in the magnets Fe and FeSn, at 1.7 and 2.6 times the measured."}, "notes": ["BoltzTraP2 interpolated the bands from 1608 irreducible k-points. The sums over the Fermi surface are at 300 K, without spin–orbit coupling, averaged over magnetic domains. The plasma frequency is Drude's, unscreened. All electrons are taken to have one mean free path λ, which isn't calculated. Correlations that make electrons heavier are left out.", "These are the figures of the magnetic order that is given, and can change much with that order.", "The remaining notes are on the crystal's structure and ground state.", "r²SCAN can give a metal moments that are too large, or that the real one lacks, and can choose the wrong order.", "r²SCAN's large moments on Mn made several metals' volumes over 5% too large in our tests."], "caution": "The crystal's structure or ground state is in some doubt; see the notes after the results.", "structure": {"cell": {"a": 2.806, "c": 19.698}, "sites": [["Mn", "3a", 0, 0, 0], ["Mn", "3a", 0, 0, 0.2112], ["Ru", "3a", 0, 0, 0.4401], ["N", "3a", 0, 0, 0.6046]], "relaxed_in": "r²SCAN", "starting_structure": "a calculated one from the Alexandria database"}, "values": {"plasma_frequency_eV": 3.35, "rms_fermi_velocity_1e5_m_per_s": 2.91, "resistivity_times_mean_free_path_1e-16_ohm_m2": 13.8, "lowest_plasma_frequency_eV": 2.93, "highest_plasma_frequency_eV": 3.54, "resistivity_times_mean_free_path_along_best_axis_1e-16_ohm_m2": 12.8, "resistivity_times_mean_free_path_along_worst_axis_1e-16_ohm_m2": 16.2}, "ground_state": {"method": "r²SCAN", "program": "dft", "energy_above_hull_meV_per_atom": 101, "magnetic_order": "antiferromagnetic"}, "notes_on_the_results": {"notes": ["The plasma frequency is 3.54 eV in the ab plane and 2.93 along c, with a root mean square of 3.35. On their own k-mesh, these sums have 0.57 states per eV and atom at the Fermi level.", "The resistivity times λ is 12.8 × 10⁻¹⁶ Ω m² in the ab plane and 16.2 along c, with a harmonic mean of 13.8.", "The remaining notes are on the crystal's structure and ground state.", "In its magnetic order, a distortion strains the crystal by up to 0.5% and shifts atoms by up to 0.05 Å, which is averaged out in the structure that is given."]}, "run_times": {"this_property": ["r²SCAN single point with band energies, 6 runs (8 atoms, 3,136 k-points, spin-polarised): from 35 s (bands at 216 k-points) to 2.7 min (bands at 804 k-points) on 16 vCPUs, summing to 6.4 min.", "BoltzTraP2, band interpolation and Boltzmann transport, 3 runs (8 atoms, 14 bands): from 6 s (216 irreducible k-points) to 17 s (1,608 irreducible k-points) on 4 vCPUs (AMD EPYC), summing to 29 s.", "Together these used 1.7 vCPU-hours."]}}